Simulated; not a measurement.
{"formula": "AgTaWO6", "space_group": "R3", "property": "Seebeck coefficient against doping and temperature", "of": {"carriers": "electrons"}, "method": {"name": "Boltzmann equation at a constant relaxation time, on r²SCAN's bands with spin–orbit coupling", "program": "The DFT code and BoltzTraP2 26.3.1", "known_error": "In our only tests with gaps over 1 eV in r²SCAN, on three oxides and TiCoSb, whose gaps reach 2.2 eV, it fell short of all 14 measured coefficients, typically by a third."}, "notes": ["BoltzTraP2 interpolated the bands from 489 k-points that symmetry leaves distinct, and misses further points near the edges by about 1 meV.", "Each mass is that of one parabolic band with as many electrons and the same conductivity or Seebeck coefficient.", "The values without an axis are for grains of all orientations side by side.", "While one sign of carrier conducts, the coefficient depends on how the relaxation time changes with energy, and not on its length. The second set of values has scattering in proportion to the density of states, which in doped crystals missed measurements by more, nearly always falling short, and sometimes had the wrong sign.", "Doping only moves the Fermi level in the static crystal's bands, which is crude at 10²¹ per cm³. Phonon drag and polarons are left out, and whether the crystal can be so doped or so heated isn't calculated.", "The remaining notes are on the crystal's structure and ground state.", "r²SCAN puts Cu's and Ag's filled d levels too high, so such a compound's gap is typically 0.8 to 1.5 eV too narrow, and can close.", "With spin–orbit coupling a gap in r²SCAN is usually too narrow, so it needn't be nearer the real one than the gap without."], "caution": "Some of these results are doubtful; see the notes after them.", "structure": {"cell": {"a": 5.444, "c": 13.562}, "sites": [["Ag", "3a", 0, 0, 0], ["Ta", "3a", 0, 0, 0.2574], ["W", "3a", 0, 0, 0.7561], ["O", "9b", 0.0035, 0.462, 0.4923], ["O", "9b", 0.1174, 0.777, 0.329]], "relaxed_in": "r²SCAN", "starting_structure": "a calculated one, made by putting other elements into a structure from the Materials Project or the Crystallography Open Database and relaxing it with the learned potential PET-OMat"}, "values": {"net_doping_per_cm3": [1e+18, 1e+19, 1e+20, 1e+21], "seebeck_coefficient_microvolt_per_K": {"300 K": [-603, -407, -230, -105], "600 K": [-733, -536, -341, -158], "900 K": [-781, -583, -385, -191]}, "seebeck_coefficient_with_scattering_by_density_of_states_microvolt_per_K": {"300 K": [-521, -323, -137, -77], "600 K": [-641, -444, -255, -126], "900 K": [-720, -522, -329, -164]}, "seebeck_coefficient_by_axis_microvolt_per_K": {"a": {"300 K": [-611, -415, -235, -106], "600 K": [-737, -539, -343, -159], "900 K": [-783, -585, -387, -192]}, "c": {"300 K": [-592, -396, -222, -104], "600 K": [-728, -531, -337, -156], "900 K": [-778, -580, -382, -189]}}, "conductivity_over_relaxation_time_1e18_per_ohm_m_s": {"300 K": [0.021, 0.21, 2.2, 27], "600 K": [0.025, 0.25, 2.5, 27], "900 K": [0.026, 0.26, 2.6, 27]}, "conductivity_over_relaxation_time_by_axis_1e18_per_ohm_m_s": {"a": {"300 K": [0.019, 0.19, 2.0, 25], "600 K": [0.023, 0.23, 2.3, 25], "900 K": [0.024, 0.24, 2.4, 25]}, "c": {"300 K": [0.026, 0.26, 2.7, 31], "600 K": [0.029, 0.29, 2.9, 31], "900 K": [0.03, 0.3, 3.0, 30]}}, "fermi_level_above_the_conduction_band_bottom_eV": {"300 K": [-0.11, -0.05, 0.02, 0.14], "600 K": [-0.28, -0.16, -0.04, 0.12], "900 K": [-0.48, -0.3, -0.12, 0.09]}, "conductivity_mass_in_electron_masses": {"300 K": [1.3, 1.3, 1.3, 1.1], "600 K": [1.1, 1.1, 1.1, 1.0], "900 K": [1.1, 1.1, 1.1, 1.0]}, "seebeck_mass_in_electron_masses": {"300 K": [2.3, 2.4, 2.7, 3.8], "600 K": [3.2, 3.2, 3.3, 3.3], "900 K": [3.1, 3.1, 3.1, 3.0]}, "highest_power_factor_over_relaxation_time_1e10_W_per_m_K2_s": {"300 K": 30, "600 K": 67, "900 K": 98}, "doping_at_that_power_factor_per_cm3": {"300 K": 9e+20, "600 K": 1e+21, "900 K": 1e+21}, "seebeck_coefficient_at_that_power_factor_microvolt_per_K": {"300 K": -115, "600 K": -158, "900 K": -191}, "gap_of_these_bands_eV": 1.95}, "ground_state": {"method": "r²SCAN", "program": "dft", "energy_above_hull_meV_per_atom": 26, "magnetic_order": "none"}, "notes_on_the_results": {"notes": ["The bands have a gap of 1.95 eV, against a gap of 2.13 eV without spin–orbit coupling.", "Within 0.3 eV of their bottom, the conduction bands have minima at Γ (one valley) and at Γ (one valley, 0.05 eV higher).", "The highest power factor is sought among the dopings of 10¹⁷ to 10²¹ per cm³ that give the coefficient the carriers' own sign, and leave the Fermi level within 0.5 eV of the gap. At 600 and 900 K it is still rising at one of those limits."]}, "run_times": {"this_property": ["r²SCAN+SOC single point with band energies, 3 runs (9 atoms, 98 k-points): from 25 s (bands at 60 k-points) to 62 s (bands at 296 k-points) on 16 vCPUs (Intel Xeon), summing to 2.0 min.", "BoltzTraP2, band interpolation and Boltzmann transport (9 atoms, 16 bands, 489 irreducible k-points): 14 s on 4 vCPUs (Intel Xeon).", "BoltzTraP2, band interpolation and search for valleys (9 atoms, 16 bands, 489 irreducible k-points): 5 s on 4 vCPUs (Intel Xeon).", "Together these used 34 vCPU-minutes."]}}